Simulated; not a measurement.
{"formula": "KIn(TeO3)2", "space_group": "Pnma", "property": "refractive index and optical absorption", "method": {"name": "r²SCAN by independent particles, moved to HSE06's gap, without excitons, local fields, phonons or spin–orbit coupling", "program": "dft", "known_error": "In our tests on 54 crystals with direct gaps over 1.2 eV, it missed the refractive index measured below the gap by 3% on average, while Abbe numbers were about a quarter too high, and absorption near the edge was often only half the measured."}, "notes": ["Local fields, which are strong in a molecule or a molecular ion, would lower the index most along its bonds, and can halve the birefringence. If p, d or f levels of Te form a band edge, spin–orbit coupling mixes them, which can brighten a weak or forbidden transition, though not one that parity forbids.", "The remaining notes are on the crystal's structure and ground state.", "The gap in r²SCAN is typically 20 to 30% too narrow, by our tests."], "values": {"refractive_index_at_long_wavelengths": 1.93, "electronic_permittivity": 3.72, "refractive_index_at_589_nm": 1.98, "refractive_index_at_589_nm_by_polarisation": {"along a": 1.93, "along b": 2.04, "along c": 1.97}, "birefringence_at_long_wavelengths": 0.088, "birefringence_at_589_nm": 0.101, "abbe_number": 25, "onset_of_direct_absorption_at_1_per_μm_eV": 4.38, "onset_above_band_gap_eV": 0.28, "onset_of_direct_absorption_at_10_per_μm_eV": 4.68, "direct_absorption_at_589_nm_per_μm": 0, "efficiency_of_an_ideal_solar_cell_0.5_μm_thick_by_direct_absorption_percent": 0.0}, "structure": {"cell": {"a": 13.387, "b": 5.852, "c": 8.313}, "sites": [["K", "4c", 0.129, 0.25, 0.0024], ["In", "4c", 0.4064, 0.25, 0.7891], ["Te", "4c", 0.1978, 0.25, 0.5122], ["Te", "4c", 0.4255, 0.25, 0.2137], ["O", "4c", 0.3363, 0.25, 0.5531], ["O", "4c", 0.4878, 0.25, 0.012], ["O", "8d", 0.0051, 0.5078, 0.8064], ["O", "8d", 0.2023, 0.005, 0.3676]], "relaxed_in": "r²SCAN", "starting_structure": "a measured one from the Crystallography Open Database"}, "ground_state": {"method": "r²SCAN", "program": "dft", "energy_above_hull_meV_per_atom": 0, "magnetic_order": "none"}, "notes_on_the_results": {"notes": ["Every transition is moved up by 0.76 eV, which makes the least direct gap 4.11 eV, as in HSE06. That is also its band gap.", "The transition across r²SCAN's least direct gap, at Γ, is forbidden or nearly so: its Kane energy 2|p|²/m is under 0.01 eV. The first transition at that point whose mean Kane energy is 1 eV or more lies 0.72 eV higher.", "The polarisations' onsets lie close together: their spread, from where one reaches 1 per μm to where all do, is 0.05 eV.", "Up to 11 eV, the mean ε₂, smoothed by 0.1 eV, has peaks of 3.9 at 5.7 eV, 3.9 at 6.4 eV and 4.2 at 8.3 eV.", "The onsets share the error of HSE06's gap. In our tests on crystals other than halides to which it gave 4 to 6 eV, HSE06 missed 14 measured band gaps by 0.4 eV on average, nearly always too narrow, and 28 edges of absorption by as much, either way."]}, "run_times": {"this_property": ["HSE06 single point with band energies (40 atoms, 18 k-points, bands at 6 k-points): 76 s on 32 vCPUs (Intel Xeon).", "r²SCAN single point with independent-particle optics, 2 runs (40 atoms, 36 k-points): 18 s (1 k-point for the optics, 66 empty bands) and 8.0 min (132 empty bands, k·p interpolation between the k-points) on 16 vCPUs (AMD EPYC).", "Together these used 2.9 vCPU-hours."]}}